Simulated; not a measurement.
{"formula": "Cs2OsO2Cl4", "space_group": "I4/mmm", "property": "band gap", "method": {"name": "HSE06, without phonons or spin–orbit coupling, but for the values that name the coupling", "program": "dft", "known_error": "In our tests on 13 compounds of Ru, Rh or Os without moments, to which it gave under 2.3 eV, HSE06's gap was always wider than the measured one, by 0.35 eV on average."}, "notes": ["If this gap lies between the filled and the empty d levels of Os, excitations within that shell can absorb light far below it.", "The change that spin–orbit coupling makes to the gap is from HSE06 made self-consistent with it.", "Coordinates of k are in the reciprocal axes of the conventional cell."], "structure": {"cell": {"a": 7.041, "c": 9.951}, "sites": [["Cs", "4d", 0, 0.5, 0.25], ["Os", "2a", 0, 0, 0], ["O", "4e", 0, 0, 0.1745], ["Cl", "8h", 0.241, 0.241, 0]], "relaxed_in": "r²SCAN+rVV10", "starting_structure": "a calculated one, made by putting other elements into a structure from the Materials Project or the Crystallography Open Database and relaxing it with the learned potential PET-OMat"}, "values": {"band_gap_eV": 3.1, "gap_type": "direct", "valence_top_at": "zone-boundary point k = (0.5, 0.5, 0)", "conduction_bottom_at": "zone-boundary point k = (0.5, 0.5, 0)", "least_direct_gap_eV": 3.1, "band_gap_with_spin_orbit_eV": 3.03, "least_direct_gap_with_spin_orbit_eV": 3.03}, "ground_state": {"method": "r²SCAN+rVV10", "program": "dft", "energy_above_hull_meV_per_atom": 3, "band_gap_eV": 1.83, "band_gap_with_spin_orbit_eV": 1.77, "magnetic_order": "none"}, "run_times": {"this_property": ["HSE06 single point with band energies (9 atoms, 75 k-points, bands at 4 k-points): 15 s on 16 vCPUs (AMD EPYC).", "HSE06 single point (9 atoms, 16 k-points): 5 s on 16 vCPUs (AMD EPYC).", "HSE06+SOC single point (9 atoms, 16 k-points): 24 s on 16 vCPUs (AMD EPYC).", "Together these used 12 vCPU-minutes."]}}